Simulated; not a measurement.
{"formula": "V8Os", "space_group": "I4/mmm", "property": "plasma frequency and Fermi velocity", "method": {"name": "r²SCAN", "program": "The DFT code and BoltzTraP2 26.3.1", "known_error": "In our tests on 28 metals, its plasma frequencies missed the measured ones by 13% in the median and were mostly too high, most of all in the magnets Fe and FeSn, at 1.7 and 2.6 times the measured."}, "notes": ["BoltzTraP2 interpolated the bands from 3100 irreducible k-points. The sums over the Fermi surface are at 300 K, without spin–orbit coupling. The plasma frequency is Drude's, unscreened. All electrons are taken to have one mean free path λ, which isn't calculated. Correlations that make electrons heavier are left out."], "values": {"plasma_frequency_eV": 5.71, "rms_fermi_velocity_1e5_m_per_s": 3.65, "resistivity_times_mean_free_path_1e-16_ohm_m2": 6.08, "lowest_plasma_frequency_eV": 5.02, "highest_plasma_frequency_eV": 6.88, "resistivity_times_mean_free_path_along_best_axis_1e-16_ohm_m2": 4.0, "resistivity_times_mean_free_path_along_worst_axis_1e-16_ohm_m2": 8.22}, "structure": {"cell": {"a": 8.971, "c": 2.965}, "sites": [["V", "8h", 0.3327, 0.3327, 0], ["V", "8i", 0.3355, 0, 0], ["Os", "2a", 0, 0, 0]], "relaxed_in": "r²SCAN", "starting_structure": "a calculated one from the Open Quantum Materials Database"}, "ground_state": {"method": "r²SCAN", "program": "dft", "energy_above_hull_meV_per_atom": 13, "magnetic_order": "none"}, "notes_on_the_results": {"notes": ["The plasma frequency is 5.02 eV in the ab plane and 6.88 along c, with a root mean square of 5.71. On their own k-mesh, these sums have 1.24 states per eV and atom at the Fermi level.", "The resistivity times λ is 8.22 × 10⁻¹⁶ Ω m² in the ab plane and 4.00 along c, with a harmonic mean of 6.08."]}, "run_times": {"this_property": ["r²SCAN single point with band energies (9 atoms, 375 k-points, bands at 78 k-points): 7 s on 4 vCPUs (AMD EPYC).", "r²SCAN single point with band energies, 10 runs (9 atoms, 375 k-points): from 7 s (bands at 210 k-points) to 56 s (bands at 1,033 k-points) on 16 vCPUs, summing to 3.6 min.", "BoltzTraP2, band interpolation and Boltzmann transport, 5 runs (9 atoms, 12 bands): from 8 s (78 irreducible k-points) to 78 s (3,100 irreducible k-points) on 4 vCPUs (Intel Xeon), summing to 2.0 min.", "Together these used 66 vCPU-minutes."]}}